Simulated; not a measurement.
{"formula": "MnCrCl6", "space_group": "C2", "property": "magnetic ground state among collinear orders", "method": {"name": "r²SCAN+U+rVV10 (U = 1.7 eV on Mn and 1 eV on Cr)", "program": "dft", "known_error": "On oxides and halides with a U in our tests, it told rightly whether a magnet has a net moment or is an antiferromagnet in 158 of 184, missed measured ordered moments by 0.3 μB on average, and gave an order to 10 of 11 that really have none. Its competing phases and elements may have used any of our builds. Put on one zero, their energies agreed within 0.13 meV per atom in nine of ten, but about one magnetic run in fifty ended in another state."}, "notes": ["The moments are spins alone, and a site's is that within a sphere whose radius is about 0.4 of its atom's shortest bond.", "A label such as Cl3 counts that element's sites, in the structure's order.", "In our tests on five chlorides and bromides, the gap in r²SCAN with a U was up to 1.5 eV too narrow."], "caution": "Some of these results are doubtful; see the notes after them.", "structure": {"cell": {"a": 5.949, "b": 10.573, "c": 6.039, "beta": 106.61}, "sites": [["Mn", "2a", 0, 0, 0], ["Cr", "2a", 0, 0.6681, 0], ["Cl", "4c", 0.221, 0.8247, 0.2327], ["Cl", "4c", 0.2429, 0.6554, 0.759], ["Cl", "4c", 0.2493, 0.5079, 0.2259]], "relaxed_in": "r²SCAN+U+rVV10 (U = 1.7 eV on Mn and 1 eV on Cr)", "starting_structure": "a calculated one from the Open Quantum Materials Database"}, "values": {"magnetic_order": "antiferromagnetic", "kind_of_order_is_decided_in_this_method": true, "net_moment_μB_per_formula_unit": 0.0, "site_moments_μB": {"Mn": [3.79, -3.79], "Cr": [2.69, -2.69], "Cl3": [0.05, -0.05]}, "list_of_orders": [{"order": "the ground state's order (spins opposed in all of the Cr–Mn pairs at 3.47 Å, none at 3.51 Å, all of the Mn–Mn pairs at 6.04 Å and none of the Cr–Mn pairs at 7.06 Å)", "energy_meV_per_magnetic_atom": -2.9}, {"order": "spins opposed in all of the Cr–Mn pairs at 3.47 Å, none at 3.51 Å, half of the Mn–Mn pairs at 6.04 Å and none of the Cr–Mn pairs at 7.06 Å", "energy_meV_per_magnetic_atom": -2.2}, {"order": "spins opposed in all of the Cr–Mn pairs at 3.47 Å, none at 3.51 Å, none of the Mn–Mn pairs at 6.04 Å and none of the Cr–Mn pairs at 7.06 Å", "energy_meV_per_magnetic_atom": -1.5}, {"order": "parallel spins", "energy_meV_per_magnetic_atom": 0}, {"order": "Cr opposed to Mn (spins opposed in all of the Cr–Mn pairs at 3.47 Å, all at 3.51 Å, none of the Mn–Mn pairs at 6.04 Å and all of the Cr–Mn pairs at 7.06 Å)", "energy_meV_per_magnetic_atom": 15.4}]}, "ground_state": {"method": "r²SCAN+U+rVV10", "program": "dft", "energy_above_hull_meV_per_atom": 13}, "notes_on_the_results": {"notes": ["By their coarse meshes of k-points, the list's energies can be several meV off.", "Spins are opposed in all of the Cr–Mn pairs at 3.46 Å and in none at 3.51 Å.", "This is the lowest state found from 16 collinear starts. The list's distances and energies, per Mn or Cr atom, are from rougher runs with fewer k-points, on the structure relaxed from parallel spins. With the two compared states relaxed and with the full k-points, this state lies 3.4 meV per Mn or Cr atom below parallel spins. The list leaves out further states, from −0.8 up.", "The electrons with a U may settle in several states, and this is the lowest that a search found in this cell."]}}